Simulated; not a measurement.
{"material": "amorphous Sr₀.₈Hf₀.₂O₀.₇₃N₀.₃₁ on SiGe", "family": "amorphous insulators on silicon, germanium and other cubic channels", "design": {"channel": "SiGe", "host": "Sr", "guest": "Hf", "share": 0.2, "nitrogen": 0.3}, "what": "one cell of amorphous Sr₀.₈Hf₀.₂O₀.₇₃N₀.₃₁", "formula": "Hf10Sr40N16O36", "method": "Quenched from the melt with the learned potential PET-MAD, which also gave the vibrations, and relaxed with its cell in r²SCAN (our DFT code). The gap with vibrations is from one snapshot, so its difference from the gap at rest is noisy. A gap is at Γ. It passes over one filled level for every 20 anions, and up to as many empty ones that are spread over fewer than ten atoms. Our DFT code is version 0.2.0, and VASP is version 6.6.1, in our patched build r10. PET-MAD gives forces in two ways, as the gradient of its energy and by a quicker direct prediction, which needn't agree with it. This cell was quenched with the gradient, and the glasses in the method's own check against measurements with the direct forces. The optical permittivity is from r²SCAN in VASP.", "check_against_measurements": {"summary": "This method failed its check, against internal photoemission from one group on 12 channels and photoemission from seven groups on silicon. Between channels, a change in the insulator's conduction edge over the channel's valence edge was 0.68 eV off (root mean square), where 0.5 was allowed and predicting no change gives 0.70. A change of insulator was 0.69 eV off for electrons, against 0.64, and 0.87 for holes, against 0.92. Without silica, both were about twice as far off as predicting no change. Against internal photoemission, the conduction edges of insulators other than silica lay 0.5 eV too low on silicon, on average, and 0.5 eV too high on germanium. Barriers for holes were 0.7 eV too high on average, and Al₂O₃'s and HfO₂'s on silicon 0.9 to 2.3 eV too high. Nine of the alloy channels weren't compared, SiGe among them. The channel's gap, which the barrier for electrons subtracts, is unchecked, as are the density, the permittivity and the bonds.", "properties": {}}, "caveats": ["By our own rule, a cell is partly crystallised if its cations' strongest Bragg peak is over half a perfect crystal's. Glassy ones have 0.15 to 0.4 of it, and some lie between.", "The hybrid's gaps of these glasses can miss those of real films by about 2 eV either way. Silica's is 9.9 eV against a measured 8.9 (Afanas'ev and Stesmans, 2000)."], "quench_ps": 13.8, "partly_crystallised": false, "density_g_cm3": 5.076, "optical_permittivity_zz": 4.019, "gap_ev": {"r2scan": 1.269, "hse06": 1.866, "dielectric_dependent_pbe0": 2.565, "dielectric_dependent_pbe0_with_vibrations": 2.797}, "cations": {"Hf": {"anions_around": 4.4, "median_bond_angstrom": 2.039}, "Sr": {"anions_around": 5.025, "median_bond_angstrom": 2.566}}, "largest_force_left_ev_angstrom": 0.028, "structure_from_learned_potential": {"lattice_angstrom": [[12.589, 0.0, 0.0], [0.0, 12.589, 0.0], [0.0, 0.0, 12.589]], "sites_fractional": [["O", 0.3832, 0.8758, 0.2096], ["O", 0.27, 0.8285, 0.9485], ["Sr", 0.5313, 0.9079, 0.0572], ["O", 0.762, 0.4165, 0.3213], ["Sr", 0.0011, 0.4554, 0.7501], ["Sr", 0.7606, 0.7549, 0.1529], ["N", 0.5622, 0.0788, 0.2002], ["Sr", 0.764, 0.1334, 0.6646], ["O", 0.7079, 0.2384, 0.4851], ["N", 0.2327, 0.5092, 0.4988], ["Hf", 0.7077, 0.0184, 0.2141], ["O", 0.5686, 0.0785, 0.6449], ["Sr", 0.2713, 0.8434, 0.4036], ["Sr", 0.5904, 0.2677, 0.3054], ["N", 0.6476, 0.2652, 0.8063], ["Hf", 0.1141, 0.13, 0.4132], ["Sr", 0.7926, 0.3825, 0.1069], ["Sr", 0.3964, 0.0497, 0.5615], ["N", 0.7871, 0.9349, 0.5543], ["Sr", 0.2998, 0.3793, 0.0381], ["Sr", 0.8824, 0.9047, 0.9104], ["Sr", 0.0682, 0.5753, 0.066], ["Sr", 0.9453, 0.0591, 0.1684], ["Hf", 0.0028, 0.7773, 0.2917], ["O", 0.5315, 0.9621, 0.8831], ["O", 0.9619, 0.8091, 0.4668], ["O", 0.8039, 0.0367, 0.8201], ["O", 0.0248, 0.1695, 0.2907], ["N", 0.451, 0.6938, 0.3748], ["N", 0.0222, 0.6447, 0.7227], ["Sr", 0.1515, 0.9599, 0.6239], ["N", 0.7767, 0.9565, 0.081], ["N", 0.2954, 0.0413, 0.7368], ["Hf", 0.1182, 0.3941, 0.5015], ["N", 0.9571, 0.4654, 0.1784], ["Sr", 0.0055, 0.1885, 0.6974], ["O", 0.6835, 0.5675, 0.165], ["O", 0.2363, 0.7919, 0.5851], ["O", 0.8003, 0.4991, 0.7311], ["N", 0.6965, 0.4887, 0.9269], ["Sr", 0.3176, 0.5671, 0.3074], ["Sr", 0.8579, 0.6169, 0.8629], ["Hf", 0.5004, 0.8307, 0.3125], ["Hf", 0.8886, 0.5128, 0.3112], ["N", 0.1208, 0.3464, 0.6527], ["O", 0.1146, 0.4338, 0.9206], ["O", 0.7815, 0.183, 0.1779], ["Sr", 0.75, 0.7589, 0.4482], ["O", 0.4061, 0.3553, 0.6664], ["Sr", 0.9211, 0.8168, 0.6711], ["Sr", 0.3704, 0.6546, 0.9653], ["O", 0.8713, 0.6787, 0.3067], ["O", 0.536, 0.7792, 0.6736], ["Sr", 0.6587, 0.9145, 0.7357], ["Sr", 0.2601, 0.2406, 0.757], ["O", 0.4591, 0.934, 0.4228], ["N", 0.6584, 0.8579, 0.2815], ["Sr", 0.5997, 0.5484, 0.3455], ["Sr", 0.6576, 0.636, 0.7035], ["Hf", 0.7723, 0.3637, 0.8251], ["O", 0.2343, 0.0268, 0.4277], ["O", 0.3424, 0.6424, 0.7768], ["Sr", 0.0915, 0.6563, 0.5224], ["Hf", 0.6027, 0.5642, 0.0319], ["O", 0.9985, 0.9333, 0.2995], ["O", 0.8069, 0.0438, 0.347], ["Sr", 0.2674, 0.487, 0.6967], ["O", 0.2486, 0.5947, 0.1128], ["Hf", 0.0469, 0.2973, 0.9608], ["Sr", 0.5039, 0.3964, 0.8454], ["O", 0.4689, 0.183, 0.4363], ["Sr", 0.5648, 0.2665, 0.6043], ["O", 0.4637, 0.4912, 0.0127], ["O", 0.4622, 0.4203, 0.3221], ["O", 0.1463, 0.7257, 0.3245], ["Sr", 0.4032, 0.8575, 0.7912], ["Sr", 0.8505, 0.2357, 0.3599], ["O", 0.7846, 0.7699, 0.7986], ["N", 0.883, 0.309, 0.939], ["Sr", 0.4839, 0.128, 0.8255], ["N", 0.9768, 0.4534, 0.4334], ["Sr", 0.0914, 0.3401, 0.2485], ["O", 0.858, 0.3003, 0.694], ["O", 0.6912, 0.5907, 0.5188], ["O", 0.0545, 0.9114, 0.787], ["O", 0.1371, 0.2688, 0.0854], ["O", 0.0155, 0.7592, 0.1331], ["Sr", 0.8012, 0.4281, 0.5483], ["Sr", 0.391, 0.0726, 0.2899], ["Sr", 0.4055, 0.6876, 0.5755], ["Sr", 0.6344, 0.0339, 0.4591], ["O", 0.372, 0.2771, 0.905], ["Hf", 0.9058, 0.9685, 0.4519], ["Sr", 0.1699, 0.7451, 0.7853], ["O", 0.5604, 0.7144, 0.0113], ["N", 0.1837, 0.273, 0.4151], ["Sr", 0.3634, 0.3435, 0.4643], ["Sr", 0.738, 0.1359, 0.967], ["Sr", 0.2218, 0.7912, 0.1301], ["O", 0.0991, 0.1859, 0.8647], ["Sr", 0.184, 0.0088, 0.8929], ["N", 0.0044, 0.0791, 0.5236]]}, "structure_after_r2scan": {"lattice_angstrom": [[12.637, -0.006, 0.076], [-0.006, 12.543, -0.075], [0.076, -0.075, 12.57]], "sites_fractional": [["O", 0.383, 0.8764, 0.2088], ["O", 0.2658, 0.8288, 0.9491], ["Sr", 0.5364, 0.9068, 0.0552], ["O", 0.7648, 0.4158, 0.3215], ["Sr", 0.9987, 0.4568, 0.751], ["Sr", 0.765, 0.752, 0.1552], ["N", 0.5648, 0.0779, 0.2018], ["Sr", 0.7629, 0.1336, 0.665], ["O", 0.7075, 0.2354, 0.4818], ["N", 0.2328, 0.5083, 0.5016], ["Hf", 0.7094, 0.0167, 0.2128], ["O", 0.5684, 0.0788, 0.6445], ["Sr", 0.2704, 0.8425, 0.4039], ["Sr", 0.5923, 0.2668, 0.3064], ["N", 0.6487, 0.2642, 0.8076], ["Hf", 0.1145, 0.1266, 0.4095], ["Sr", 0.7947, 0.3866, 0.1061], ["Sr", 0.3969, 0.0493, 0.5617], ["N", 0.788, 0.9386, 0.5547], ["Sr", 0.2981, 0.3839, 0.0371], ["Sr", 0.8798, 0.9033, 0.9085], ["Sr", 0.0671, 0.5763, 0.0641], ["Sr", 0.9481, 0.0504, 0.1701], ["Hf", 0.0053, 0.7767, 0.2963], ["O", 0.5299, 0.962, 0.8825], ["O", 0.9612, 0.8089, 0.4668], ["O", 0.8036, 0.0366, 0.8199], ["O", 0.0264, 0.1681, 0.2873], ["N", 0.4475, 0.6934, 0.3716], ["N", 0.0186, 0.6477, 0.7245], ["Sr", 0.1523, 0.963, 0.6253], ["N", 0.7752, 0.9517, 0.0785], ["N", 0.2973, 0.0406, 0.7387], ["Hf", 0.1183, 0.3933, 0.504], ["N", 0.9588, 0.4658, 0.1799], ["Sr", 0.0027, 0.1891, 0.6988], ["O", 0.6815, 0.5674, 0.1657], ["O", 0.2336, 0.7926, 0.5861], ["O", 0.7944, 0.5006, 0.7295], ["N", 0.6958, 0.4889, 0.929], ["Sr", 0.3146, 0.5655, 0.3074], ["Sr", 0.8512, 0.62, 0.8601], ["Hf", 0.4998, 0.8295, 0.3101], ["Hf", 0.8898, 0.5133, 0.3135], ["N", 0.1205, 0.3459, 0.6552], ["O", 0.1202, 0.4327, 0.9169], ["O", 0.7846, 0.1786, 0.1756], ["Sr", 0.7487, 0.7597, 0.4496], ["O", 0.4078, 0.3566, 0.6678], ["Sr", 0.921, 0.82, 0.6707], ["Sr", 0.3702, 0.6566, 0.9645], ["O", 0.8727, 0.6785, 0.3081], ["O", 0.5336, 0.782, 0.6713], ["Sr", 0.6572, 0.9158, 0.735], ["Sr", 0.2593, 0.2406, 0.7587], ["O", 0.4591, 0.9329, 0.4223], ["N", 0.6594, 0.855, 0.284], ["Sr", 0.5974, 0.5489, 0.3449], ["Sr", 0.6519, 0.637, 0.7029], ["Hf", 0.7718, 0.3645, 0.8247], ["O", 0.2365, 0.0267, 0.4279], ["O", 0.3426, 0.6452, 0.7757], ["Sr", 0.0902, 0.6545, 0.5255], ["Hf", 0.6005, 0.5646, 0.0333], ["O", 0.0119, 0.9339, 0.3041], ["O", 0.813, 0.0394, 0.3431], ["Sr", 0.2665, 0.4861, 0.7007], ["O", 0.247, 0.5948, 0.1106], ["Hf", 0.0488, 0.2993, 0.9597], ["Sr", 0.5043, 0.395, 0.846], ["O", 0.4712, 0.1831, 0.4389], ["Sr", 0.5655, 0.2654, 0.603], ["O", 0.4619, 0.4927, 0.0119], ["O", 0.4616, 0.4176, 0.3223], ["O", 0.1466, 0.7214, 0.3253], ["Sr", 0.4009, 0.8592, 0.791], ["Sr", 0.8513, 0.2342, 0.3556], ["O", 0.7806, 0.7713, 0.7917], ["N", 0.8864, 0.3148, 0.9362], ["Sr", 0.484, 0.1282, 0.8253], ["N", 0.9782, 0.4554, 0.435], ["Sr", 0.0931, 0.3403, 0.2492], ["O", 0.8565, 0.3018, 0.6919], ["O", 0.6862, 0.5897, 0.5184], ["O", 0.0554, 0.913, 0.7875], ["O", 0.1377, 0.2706, 0.0835], ["O", 0.0156, 0.7623, 0.136], ["Sr", 0.799, 0.4273, 0.5475], ["Sr", 0.3936, 0.0723, 0.2919], ["Sr", 0.4035, 0.6879, 0.5739], ["Sr", 0.6358, 0.0336, 0.4583], ["O", 0.3718, 0.2771, 0.9052], ["Hf", 0.9074, 0.9695, 0.4529], ["Sr", 0.169, 0.747, 0.7853], ["O", 0.56, 0.714, 0.0078], ["N", 0.1827, 0.2708, 0.4158], ["Sr", 0.3625, 0.3426, 0.4658], ["Sr", 0.7399, 0.1362, 0.9696], ["Sr", 0.2213, 0.7921, 0.132], ["O", 0.0985, 0.1844, 0.8651], ["Sr", 0.1837, 0.0099, 0.8951], ["N", 0.0067, 0.0804, 0.5236]]}, "run_times": ["r²SCAN and HSE06 on the channel's crystal in our DFT code (8 atoms): 40 s on 16 vCPUs (AMD EPYC).", "melt and quench of the insulator on the channel with PET-MAD, 10 runs (223 atoms): 496 to 1,377 s each on 16 vCPUs (AMD EPYC, Intel Xeon).", "r²SCAN relaxation of the stack in our DFT code, 10 runs (223 atoms): 340 to 1,038 s each on 16 vCPUs (AMD EPYC, Intel Xeon).", "melt, quench and vibrations of the glass with PET-MAD, on its energy's gradient, 6 runs (102 atoms): 2,500 to 3,057 s each on 4 vCPUs (AMD EPYC).", "r²SCAN relaxation of the glass in our DFT code, 6 runs (102 atoms): 167 to 1,111 s each on 16 vCPUs (AMD EPYC, Intel Xeon).", "levels of the glass in our DFT code, once with HSE06 and twice with dielectric-dependent PBE0, 6 runs (102 atoms): 448 to 705 s each on 16 vCPUs (AMD EPYC, Intel Xeon)."]}